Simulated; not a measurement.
{"formula": "K2VI5", "space_group": "C2", "property": "relaxed structure and formation energy", "method": {"name": "r²SCAN+U+rVV10 (U = 1 eV on V)", "program": "our DFT code", "known_error": "On oxides and halides with a U in our tests, it missed measured formation enthalpies by 0.03 eV per atom and volumes by 2% on average. Its competing phases and elements may have used any of our builds. Put on one zero, their energies agreed within 0.13 meV per atom in nine of ten, but about one magnetic run in fifty ended in another state."}, "notes": ["A learned potential took the relaxation's first steps, and DFT finished it. No distortion of lower symmetry was looked for, except any that an order of spins or orbitals brings, so the crystal may be unstable against one.", "The values with spin–orbit coupling rest on a further run, with no atom moved and the spins started along c. All the others leave it out. In our tests on six compounds, our DFT code and VASP differed by 0.01 eV per atom on average in the coupling's effect on the formation energy.", "The hull is built from a list of measured and predicted phases of these elements, in the same method. Most of those were relaxed by a learned potential and then loosely by DFT, which in a few left the potential's cell as it was.", "The energies of the metals with a U, and of O₂, F₂ and Cl₂, each have a shift that is fitted to measured formation enthalpies.", "A label such as I1 counts that element's sites, in the structure's order.", "The formation energy is relative to bcc K, V's fitted energy and solid I₂.", "Our list of phases has no other structure of this formula, so none was compared.", "Its gap is called direct or indirect in the zone of the magnetic cell, which is twice as large as the crystal's primitive cell and folds its bands.", "In our tests on five chlorides and bromides, the gap in r²SCAN with a U was up to 1.5 eV too narrow.", "With spin–orbit coupling a gap in r²SCAN+U+rVV10 is usually too narrow, so it needn't be nearer the real one than the gap without.", "r²SCAN+U+rVV10 can choose the wrong magnetic order, or give one to a crystal that really has none."], "caution": "Some of these results are doubtful; see the notes after them.", "structure": {"cell": {"a": 14.401, "b": 7.143, "c": 8.489, "beta": 123.96}, "sites": [["K", "4c", 0.223, 0, 0.7562], ["V", "2a", 0, 1.0068, 0], ["I", "2a", 0, 0.6399, 0], ["I", "4c", 0.0258, 0.1811, 0.2972], ["I", "4c", 0.2362, 0.0085, 0.1845]], "relaxed_in": "r²SCAN+U+rVV10 (U = 1 eV on V)", "before_relaxation": {"source": "a calculated one from the Alexandria database", "space_group": "C2", "cell": {"a": 15.084, "b": 7.227, "c": 8.717, "beta": 123.95}, "sites": [["K", "4c", 0.2255, 0, 0.7677], ["V", "2a", 0, 0.9922, 0], ["I", "2a", 0, 0.6295, 0], ["I", "4c", 0.0247, 0.1535, 0.2954], ["I", "4c", 0.2244, 0.0017, 0.1782]]}}, "values": {"formation_energy_eV_per_atom": -1.051, "energy_above_hull_meV_per_atom": 91, "band_gap_eV": 1.47, "gap_is_direct": true, "least_direct_gap_eV": 1.47, "density_g_per_cm3": 3.5, "volume_Å3_per_atom": 45.27, "magnetic_order": "antiferromagnetic", "kind_of_order_is_decided_in_this_method": true, "net_moment_μB_per_formula_unit": 0.0, "formation_energy_with_spin_orbit_eV_per_atom": -1.038, "band_gap_with_spin_orbit_eV": 1.29, "dimensions_of_bonding": 3, "is_polar": true, "nearest_neighbours_Å": {"V–I": 2.62, "K–I": 3.46}, "neighbours": {"K": "6 I at 3.46 to 3.67 Å", "V": "5 I (1 at 2.62, 2 at 2.65 and 2 at 2.84 Å) [VI₅ trigonal bipyramid]", "I1": "1 V at 2.62 Å and 2 K at 3.46 Å", "I2": "1 V at 2.65 Å and 2 K at 3.54 and 3.59 Å", "I3": "1 V at 2.84 Å and 3 K (1 at 3.53, 1 at 3.55 and 1 at 3.67 Å)"}, "lowest_mixture_of_other_formulas": [{"formula": "KI", "space_group": "Fm-3m", "share_of_atoms": 0.375, "formation_energy_eV_per_atom": -1.693, "structure_is_from": "the Materials Project"}, {"formula": "VI2", "space_group": "P-3m1", "share_of_atoms": 0.375, "formation_energy_eV_per_atom": -0.774, "structure_is_from": "the Materials Project"}, {"formula": "KI3", "space_group": "Pnma", "share_of_atoms": 0.25, "formation_energy_eV_per_atom": -0.867, "structure_is_by_analogy": true}], "energy_above_that_mixture_meV_per_atom": 91}, "notes_on_the_results": {"notes": ["The spins lie 7.1 Å or more apart and hardly couple, so they would be paramagnetic at all but the lowest temperatures.", "Occupations of the d shells' natural orbitals, out of 1 for each spin, with U = 1 eV on V: V, majority 0.99 × 2, 0.32, 0.31, 0.30 and minority 0.23, 0.16 × 2, 0.05 × 2.", "The electrons with a U may settle in several states, and this is the lowest that a search found in this cell."]}, "run_times": {"relaxation_and_ground_state": ["The learned potential PET-OMat, first guess at the structure, which DFT may not use (8 atoms): 11 s on 4 vCPUs (AMD EPYC).", "Our DFT code, r²SCAN+U+rVV10 single point, 8 runs: from 10 s (8 atoms, 24 k-points, light settings) to 65 s (8 atoms, 30 k-points, spin-polarised) on 4 vCPUs (Intel Xeon), summing to 3.7 min.", "Our DFT code, r²SCAN+U+rVV10 single point, 5 runs (16 atoms, spin-polarised, light settings): from 11 s (15 k-points) to 21 s (18 k-points) on 16 vCPUs (Intel Xeon), summing to 77 s.", "Our DFT code, r²SCAN+U+rVV10 search for the lowest filling of the orbitals, 2 runs (spin-polarised, light settings): 44 s (16 atoms, 4 k-points) and 57 s (8 atoms, 8 k-points) on 4 vCPUs (Intel Xeon).", "Our DFT code, r²SCAN+U+rVV10 relaxation, 4 runs (spin-polarised): from 32 s (8 atoms, 120 k-points, 2 steps) to 47 s (16 atoms, 64 k-points, 2 steps) on 16 vCPUs (Intel Xeon), summing to 2.6 min.", "Our DFT code, r²SCAN+U+rVV10 single point with band energies, 3 runs (16 atoms, spin-polarised): from 19 s (15 k-points, bands at 9 k-points) to 70 s (64 k-points, bands at 37 k-points) on 16 vCPUs, summing to 2.0 min.", "Our DFT code, r²SCAN+U+rVV10+SOC single point with band energies, 2 runs (16 atoms, 15 k-points): 51 s (bands at 9 k-points) and 69 s (with a search for the band edges over many further k-points) on 16 vCPUs (Intel Xeon).", "Together these used 2.5 vCPU-hours."]}}